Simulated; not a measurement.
{"formula": "BiNbO4", "space_group": "P-1", "property": "point defect", "of": {"defect": "interstitial Nb"}, "method": {"name": "HSE06 supercell at one k-point, with the atoms held where r²SCAN left them after a search in PBEsol, and corrected for its size", "program": "VASP 6.6.1, with our DFT code for the band gap and the permittivities, and pydefect 0.10.1 for the correction", "known_error": "This sort of defect wasn't checked systematically, but donors' levels deeper than 0.1 eV were 0.3 eV from measured ones on average, and anion vacancies' 0.5 eV."}, "notes": ["Charges from +5 to −1 were calculated, in a supercell of 72 atoms whose images lie 9.7 Å apart. There, at one mean-value k-point, away from Γ, VASP relaxed 19 defect structures with PBEsol, and then, with r²SCAN, the best at each charge that the defect held. A relaxation stops, often at its first step in the second functional, once it is predicted to gain under 4 meV more in the first or 8 meV in the second, and that gain is counted. One that runs out of steps may have up to 50 meV left. The size correction (after Kumagai and Oba) uses a static permittivity of 23 to 68 by axis.", "Each charge's spin was chosen at a k-point that splits degenerate levels, and in PBEsol unless another came close there, so a higher one may be the true one. Only its likeliest places were calculated, so a lower one may have been missed. Only the nearest neighbours are listed, so longer bonds may be left out.", "The remaining notes are on the crystal's structure and ground state.", "A real form can lie above another if it is made at high pressure or temperature. DFT can also misrank two forms, as r²SCAN puts rutile above anatase, and hcp Co above bcc.", "With spin–orbit coupling a gap in r²SCAN is usually too narrow, so it needn't be nearer the real one than the gap without."], "caution": "Some of these results are doubtful; see the notes after them.", "structure": {"cell": {"a": 5.543, "b": 7.651, "c": 7.973, "alpha": 77.79, "beta": 89.74, "gamma": 92.86}, "sites": [["Bi", "2i", 0.2169, 0.1667, 0.1264], ["Bi", "2i", 0.2651, 0.1219, 0.6282], ["Nb", "2i", 0.255, 0.6747, 0.1779], ["Nb", "2i", 0.2768, 0.6554, 0.6783], ["O", "2i", 0.0386, 0.8442, 0.6472], ["O", "2i", 0.0626, 0.4534, 0.7177], ["O", "2i", 0.0586, 0.894, 0.1765], ["O", "2i", 0.2011, 0.6704, 0.9515], ["O", "2i", 0.3434, 0.6808, 0.4472], ["O", "2i", 0.4209, 0.448, 0.2286], ["O", "2i", 0.4599, 0.1701, 0.8612], ["O", "2i", 0.4943, 0.104, 0.3219]], "relaxed_in": "r²SCAN", "starting_structure": "a measured one from the Crystallography Open Database"}, "values": {"host_band_gap_eV": 3.84, "stable_charges": [5, 4, 3, 1, 0, -1], "further_charges_may_be_stable": true, "transition_levels": [{"charges": "+5/+4", "above_valence_band_eV": 2.49, "below_conduction_band_eV": 1.36}, {"charges": "+4/+3", "above_valence_band_eV": 2.7, "below_conduction_band_eV": 1.15}, {"charges": "+3/+1", "above_valence_band_eV": 2.87, "below_conduction_band_eV": 0.97}, {"charges": "+1/0", "above_valence_band_eV": 3.04, "below_conduction_band_eV": 0.8}, {"charges": "0/-1", "above_valence_band_eV": 3.35, "below_conduction_band_eV": 0.5}]}, "ground_state": {"method": "r²SCAN", "program": "our DFT code", "energy_above_hull_meV_per_atom": 8, "magnetic_order": "none"}, "notes_on_the_results": {"notes": ["VASP then ran HSE06 on seven of the defect's structures and on the perfect cell, with the atoms held. Those are the states that were stable in r²SCAN or might become so, with any other spin that lay lowest in PBEsol but that neither of the two could hold, and the hybrid hasn't tested any other charge. The valence-band top is the perfect cell's highest level, moved by r²SCAN's step from its k-point to the true top, and the gap of 3.8 eV is HSE06's by our DFT code. These values leave out spin–orbit coupling, which narrows the ground state's gap by 0.11 eV.", "As the Fermi level rises through the gap, the defect's charge goes from +5 to +4, then +3, then +1, then 0, then −1. (+5/+4) lies 2.49 eV above the valence-band top and 1.36 eV below the conduction-band bottom. (+4/+3) lies 2.70 eV above the valence-band top and 1.15 eV below the conduction-band bottom. (+3/+1) lies 2.87 eV above the valence-band top and 0.97 eV below the conduction-band bottom. It takes more than one electron at once, but there the charge +2 lies 0.03 eV higher, so near that a negative U isn't shown. (+1/0) lies 3.04 eV above the valence-band top and 0.80 eV below the conduction-band bottom. (0/−1) lies 3.35 eV above the valence-band top and 0.50 eV below the conduction-band bottom.", "Counting from the valence-band top, the study from r²SCAN's energies, in the same gap, has (+5/+4) at 2.48 eV; (+4/+3) at 2.59 eV; (+3/+1) at 2.80 eV; (+1/0) at 2.91 eV; (0/−1) at 3.19 eV.", "At a charge of +3, it has 5 O at 1.86 to 2.15 Å, and one Bi atom has moved 0.7 Å away from it. At a charge of +4, with one unpaired electron and 63% of the atoms' spin on one Nb, it has 6 O at 1.89 to 2.26 Å. At a charge of +1, it has 6 O at 2.10 to 2.26 Å. At a charge of +5, it has 6 O at 1.89 to 2.19 Å, and 2 Bi atoms have moved 0.6 to 0.7 Å away from it. At a charge of 0, with one unpaired electron and 58% of the atoms' spin on one Nb, it has 6 O at 2.09 to 2.30 Å.", "Where Nb has a partly filled d or f shell, its levels are less sure, since its structures and spins come from semilocal functionals, and a hybrid too can misplace such a shell. At a charge of +5 the correction for the cell's size is 1.4 eV. It takes the charge as a point, and hasn't been tested here at so high a charge, so what rests on that state is less sure than usual.", "In r²SCAN another spin lay about as low at a charge of +1. The hybrid may not have been run with that spin, so such a charge may be more stable than it seems here.", "The charge +4 is stable by only 0.10 eV, which is within this method's error, so it may not be stable at all. In such a compound of Bi and Nb, HSE06's gap may be too wide as well as too narrow, and the levels' depths err with it.", "The remaining notes are on the crystal's structure and ground state.", "The crystal lies 8 meV per atom above another structure of this formula, a measured one (COD 1532718) in space group Pnna.", "Without spin–orbit coupling, a wide gap in r²SCAN of an oxide of Bi is typically within about 10% of the measured edge of absorption."]}, "run_times": {"this_property": ["Our DFT code, r²SCAN single point (24 atoms, 30 k-points): 16 s on 4 vCPUs (AMD EPYC).", "Our DFT code, HSE06 single point with band energies (24 atoms, 18 k-points, bands at 1 k-point): 85 s on 16 vCPUs (AMD EPYC).", "Our DFT code, r²SCAN single point with band energies (24 atoms, 64 k-points, bands at 4 k-points): 11 s on 16 vCPUs (AMD EPYC).", "Our DFT code, r²SCAN DFPT Γ-point phonons, permittivity and Born charges with their ground state (24 atoms, 30 k-points, further k-points of its own for the field's response): 92 s on 16 vCPUs (AMD EPYC).", "pydefect, finite-size charge corrections, 30 runs: 2 to 3 s each on 4 vCPUs, summing to 72 s.", "Its runs, timed or not, include those on the perfect crystal, and the semilocal search for the defect's structures."]}}